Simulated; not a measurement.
{"fragment": "CH3CH2CH2N(CH3)CH3", "formula": "C5H13N", "face": "θ-CuAl₂(001)", "about": "Part of a network of reactions for the thermal atomic layer deposition of CuAl2 on itself. The slab was cut from the crystal at rev-vdW-DF2's lattice (a = 6.044, c = 4.870 Å), and is 7.1 Å thick, with its lowest 55% of atoms held and Al outermost. In rev-vdW-DF2 it had the lowest surface energy of 29 endings of 9 low-index faces that aren't polar, each in its smallest cell, at chemical potentials midway between those of the film's equilibria with its two neighbouring solids. In rev-vdW-DF2's tests of this slab with Cl, CO and an adatom, a finer k-mesh than the energies' moved an energy of adsorption by up to 0.07 eV (5.8%), a wider cell (where the site was the same) by 0.02 eV (1.8%), and more held layers by 0.10 eV (8.0%), where the percentages are of those energies' mean size. The film is taken to be this form of the crystal, though it may grow in another, or be amorphous.", "method": "Plane-wave PAW DFT. rev-vdW-DF2 made the structures and vibrations, from starts that learned potentials proposed, and r²SCAN+rVV10, optB88-vdW and RPBE are single points on those structures. optB88-vdW is close kin to rev-vdW-DF2, so their agreement shows little, and RPBE has no dispersion, so it binds large fragments too weakly. A star marks what is adsorbed. Each fragment is alone in its cell on a clean face, where a film that grows is crowded and rough. Energies are electronic, with no zero-point energy unless they say so. The slab is Al64Cu24, with its lowest 48 atoms held, in a cell of 1.46 nm² by 25 Å, with a dipole correction. Its k-mesh is 3×3 for structures and 3×3 for energies, which are extrapolated from a Gaussian smearing of 0.2 eV. Each energy had a search for lower electronic states. rev-vdW-DF2's also tested for a magnet, and the other methods have spin only where it found one. Free molecules and solids were relaxed in rev-vdW-DF2 too, in cells and meshes of their own, and each method has one cutoff for them and the slab. Atoms count as bonded within 1.22 times the sum of their covalent radii plus 0.1 Å, and hollows of different stacking aren't told apart. Wavenumbers are with the slab held still, so by the reduced mass the stretch of a bond to one of its atoms is too low, by up to about half where that atom is much the lighter.", "search": "The learned potential PET-MAD relaxed 64 starts, which were made by docking it at random sites. It then tried 32 changes to the lowest. Another learned potential relaxed 96 more starts. DFT relaxed 5 of the proposed structures.", "known_errors": ["Against 9 binding energies of H, O and small molecules on Ru, Rh and Ir, derived from measurements, the mean absolute error was 0.33 eV (29% of the mean size) in rev-vdW-DF2, 0.49 (43%) in r²SCAN+rVV10, 0.33 (29%) in optB88-vdW and 0.29 (25%) in RPBE. In rev-vdW-DF2, all of them were too strong. RPBE's error is mostly that of NH₃ and two alkanes, which it binds too weakly or not at all. In rev-vdW-DF2, 7 differences between them of over 0.2 eV (0.61 on average) were 25% off, and 100% had the right sign. So rev-vdW-DF2 missed our pass mark (0.2 eV and 25%, with differences under 50% off and 85% right in sign). Trends between faces are barely tested. No measured case had a halogen, a precursor or a large ligand, or was on Mo or a compound.", "A random 75 early fragments were searched again, about three times as hard and from another seed. In rev-vdW-DF2 that found a state over 0.1 eV lower (3% of a mean formation energy) in 6 of them, by at most 0.8 eV. The larger ones among them had had about 50 to 65 starts on PET-MAD, where later ones have 112."], "adsorption_energy_eV": {"reaction": "CH3CH2CH2N(CH3)CH3(g) → CH3CH2CH2N(CH3)CH3*", "rev-vdW-DF2": -1.05, "r²SCAN+rVV10": -1.12, "optB88-vdW": -1.14, "RPBE": -0.07, "range": "1.07 eV, 127% of their mean size (0.09 eV without RPBE)", "signs": "agree"}, "formation_energy_eV": {"reaction": "5 CH4(g) + NH3(g) → CH3CH2CH2N(CH3)CH3* + 5 H2(g)", "rev-vdW-DF2": 2.79, "r²SCAN+rVV10": 3.22, "optB88-vdW": 2.69, "RPBE": 4.69, "range": "2.00 eV, 60% of their mean size (0.53 eV without RPBE)", "signs": "agree"}, "desorption": {"about": "Whole, by detailed balance with an ideal gas, assuming that every collision sticks with no barrier, on 15 sites a nm². It may react sooner. The adsorbate's atoms vibrate harmonically on a rigid slab, with imaginary modes and those under 50 cm⁻¹ raised to that, which understates the entropy of what is loosely bound.", "°C": [200, 300, 400], "rev-vdW-DF2_zero_point_change_on_adsorbing_eV": 0.05, "free_energy_of_adsorption_at_10_Pa_eV": {"rev-vdW-DF2": [0.34, 0.61, 0.88], "r²SCAN+rVV10": [0.27, 0.54, 0.81], "optB88-vdW": [0.25, 0.52, 0.8]}, "log10_rate_constant_per_s": {"rev-vdW-DF2": [7.5, 9.3, 10.5], "r²SCAN+rVV10": [6.8, 8.7, 9.9], "optB88-vdW": [6.6, 8.5, 9.8], "range": [0.9, 0.8, 0.7]}, "unbound_at_this_structure_or_too_weakly_bound_for_a_rate_in": ["RPBE"]}, "in_rev-vdW-DF2": {"bonded": "N to 1 Al", "bonds_to_the_slab_Å": {"N11–Al(s)": [2.24]}, "own_bonds_Å": {"C1–C5": 1.53, "C5–C8": 1.52, "C8–N11": 1.5, "N11–C12": 1.48, "N11–C16": 1.48}, "bader_charge_e": -0.15, "bader_charges_e": {"C1": 0.03, "C5": 0.04, "C8": 0.28, "N11": -1.09, "C12": 0.28, "C16": 0.28}, "work_function_eV": {"clean": 4.06, "with_it": 3.23}, "largest_move_of_a_slab_atom_Å": 0.46, "wavenumbers_cm-1": "38 58 71 83 131 144 182 202 220 261 287 303 345 412 465 479 716 805 863 901 963 997 1037 1066 1082 1095 1163 1173 1212 1242 1288 1300 1357 1370 1382 1404 1409 1417 1426 1431 1442 1444 1446 1451 2860 2883 2904 2908 2930 2937 2964 2984 2991 2994 3011 3013 3036", "structure_Å": "C1 0.00 0.00 3.60; H2 0.20 -0.39 4.61; H3 0.04 -0.85 2.90; H4 -1.02 0.40 3.58; C5 1.01 1.08 3.21; H6 0.90 1.95 3.87; H7 0.78 1.43 2.18; C8 2.43 0.54 3.25; H9 2.73 0.38 4.30; H10 2.47 -0.44 2.74; N11 3.47 1.40 2.60; C12 4.79 0.84 2.97; H13 4.88 -0.19 2.59; H14 5.59 1.45 2.52; H15 4.91 0.85 4.07; C16 3.38 2.79 3.11; H17 3.39 2.78 4.22; H18 4.24 3.36 2.74; H19 2.46 3.27 2.76; Al(s) 3.27 1.29 0.37"}, "run_times": ["a search for a fragment's poses with the learned potential PET-MAD (107 atoms): 325 s on 16 vCPUs (AMD EPYC).", "relaxations with a learned potential, and not DFT (107 atoms): 19 s on one shared H100.", "rev-vdW-DF2 relaxation of a slab, 6 runs (88 to 107 atoms): 45 to 323 s each on 16 vCPUs (AMD EPYC).", "rev-vdW-DF2 single point on a slab, with a search for lower electronic states, 3 runs (88 to 107 atoms): 29 to 243 s each on 16 vCPUs (AMD EPYC).", "r²SCAN+rVV10 single point on a slab, with a search for lower electronic states, 2 runs (88 to 107 atoms): 112 to 179 s each on 16 vCPUs (AMD EPYC).", "optB88-vdW single point on a slab, with a search for lower electronic states, 2 runs (88 to 107 atoms): 32 to 43 s each on 16 vCPUs (AMD EPYC).", "RPBE single point on a slab, with a search for lower electronic states, 2 runs (88 to 107 atoms): 34 s each on 16 vCPUs (AMD EPYC).", "rev-vdW-DF2 force constants of an adsorbate by finite differences in the DFT code, 4 runs (107 atoms): 622 to 760 s each on 16 vCPUs (AMD EPYC)."]}